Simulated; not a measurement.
{"formula": "Yb2Ru2O7", "space_group": "Fd-3m", "property": "lattice thermal conductivity", "of": {"temperature_K": 600}, "method": {"name": "the phonons' Boltzmann equation with three-phonon, four-phonon and isotope scattering but none by electrons or spins, and wave-like tunnelling between branches, on forces from r²SCAN", "program": "The DFT code, phono3py 4.13 and FourPhonon 1.3, with our own scripts for the force constants", "known_error": "In our test on six metals, against the lattice's part in published calculations that have the electrons' scattering, three came within 15% and three were about 2 to 4 times too high, and four carbides and nitrides that we checked for their high values were 4 to 9 times too high."}, "notes": ["The crystal is taken as perfectly ordered, and any mixing of its elements on one kind of site, as in a solid solution, would usually lower the conductivity, and greatly if their masses differ widely.", "The conductivity is a mean over directions, for the perfect lattice as it is at 0 K, whether or not that survives to this temperature.", "The force constants were fitted to the forces in 32 randomly displaced supercells, without the long-range forces of Born charges, which need a gap.", "In r²SCAN the crystal has no gap, or one of under 0.1 eV. Heat that electrons carry, which is most of a good metal's, is left out, and so is their scattering of phonons. In our test, InAs, InSb and black phosphorus, whose calculated gaps are under 0.1 eV, came within 13% of their measured conductivities. Cu, TiC and θ-TaN came within 15% of the lattice's part in published calculations that have that scattering, but W was 4 times as high. Al was about 2 to 3.5 times as high as published even without it. TiN, HfN, TaC and NbC, which were checked for their high values, were 4 to 9 times as high as published lattice parts.", "The strongest bonds set the cubic forces' share, which says little of a loosely held atom.", "The carriers' medians are weighted by the heat that each mode carries, and that of the free path needn't be the product of the other two. These medians follow whichever modes still carry the heat, so more scattering can raise them.", "Branches are counted from the lowest at each wavevector.", "The phonons' mesh has 343 wavevectors, and a listed mode's share of the heat is that of all its equivalent wavevectors together. The modes nearest Γ also stand for the longer waves that the mesh misses, so their shares, and those of the lowest frequencies, depend on the mesh.", "Tunnelling between branches is in the conductivity, and is left out of the shares of the heat and of the medians.", "The heat capacity and the diffusivity too are the vibrations' alone.", "The supercells' electrons are smeared by 0.2 eV, which weakens any anomaly that comes from the Fermi surface.", "Wavevectors q are in the reciprocal axes of the conventional cell.", "The values leave out spin–orbit coupling.", "The remaining notes are on the crystal's structure and ground state.", "r²SCAN binds trivalent Yb too weakly, by about 0.6 eV for each Yb atom beyond its usual error, and divalent YbCl₂ by 0.4, in our tests against measurement. It also puts Yb's filled 4f levels too high, which narrows the gap of a compound of divalent Yb or closes it.", "The magnetic orders were compared without spin–orbit coupling, which is strong on Ru, and can change which is lowest.", "r²SCAN can give a metal moments that are too large, or that the real one lacks, and can choose the wrong order."], "caution": "Some of these results are doubtful; see the notes after them.", "structure": {"origin_choice": 2, "cell": {"a": 10.084}, "sites": [["Yb", "16c", 0, 0, 0], ["Ru", "16d", 0.5, 0.5, 0.5], ["O", "8a", 0.125, 0.125, 0.125], ["O", "48f", 0.4139, 0.125, 0.125]], "relaxed_in": "r²SCAN", "starting_structure": "a calculated one from the Materials Project"}, "values": {"conductivity_W_per_m_K": 2.4, "isotopically_pure_conductivity_W_per_m_K": 2.4, "conductivity_in_100_nm_grains_W_per_m_K": 1.8, "frequency_below_which_heat_is_carried_in_100_nm_grains_cm-1": {"50%": 53, "90%": 303}, "percent_of_heat_by_the_lowest_three_branches_in_100_nm_grains": 65, "lattice_thermal_diffusivity_mm2_per_s": 0.72, "isochoric_heat_capacity_MJ_per_m3_K": 3.32, "heat_carriers": {"median_free_path_nm": 32, "median_speed_km_per_s": 3.0, "median_lifetime_ps": 8.0, "percent_of_heat_capacity_that_carries_half_the_heat": 0.25}, "frequency_below_which_heat_is_carried_cm-1": {"50%": 49, "90%": 216}, "percent_of_heat_by_frequency_cm-1": {"0 to 50": 57, "50 to 100": 23, "100 to 150": 4, "150 to 200": 6, "200 to 250": 3, "250 to 300": 1, "300 to 350": 1, "350 to 400": 1, "400 to 450": 1, "over 450": 4}, "percent_of_heat_by_branch": {"1": 31, "2": 28, "3": 16, "4": 0, "5": 1, "6": 3, "7 to 66": 21}, "modes_that_carry_the_most_heat": [{"branch": 2, "at": "q = (1/7, 1/7, 1/7)", "equivalent_wavevectors": 8, "frequency_cm-1": 27, "speed_km_per_s": 3.1, "lifetime_ps": 34, "percent_of_heat": 12.4}, {"branch": 1, "at": "q = (1/7, 1/7, 1/7)", "equivalent_wavevectors": 8, "frequency_cm-1": 27, "speed_km_per_s": 3.1, "lifetime_ps": 34, "percent_of_heat": 12.4}, {"branch": 3, "at": "q = (1/7, 1/7, 1/7)", "equivalent_wavevectors": 8, "frequency_cm-1": 49, "speed_km_per_s": 5.5, "lifetime_ps": 8.2, "percent_of_heat": 9.0}, {"branch": 3, "at": "q = (2/7, 0, 0)", "equivalent_wavevectors": 6, "frequency_cm-1": 56, "speed_km_per_s": 5.2, "lifetime_ps": 9.0, "percent_of_heat": 6.2}, {"branch": 1, "at": "q = (2/7, 2/7, 0)", "equivalent_wavevectors": 12, "frequency_cm-1": 42, "speed_km_per_s": 2.7, "lifetime_ps": 17, "percent_of_heat": 5.6}, {"branch": 2, "at": "q = (2/7, 0, 0)", "equivalent_wavevectors": 6, "frequency_cm-1": 31, "speed_km_per_s": 3.1, "lifetime_ps": 17, "percent_of_heat": 4.1}, {"branch": 1, "at": "q = (2/7, 0, 0)", "equivalent_wavevectors": 6, "frequency_cm-1": 31, "speed_km_per_s": 3.1, "lifetime_ps": 17, "percent_of_heat": 4.1}, {"branch": 1, "at": "q = (3/7, 1/7, 1/7)", "equivalent_wavevectors": 24, "frequency_cm-1": 49, "speed_km_per_s": 2.6, "lifetime_ps": 6.9, "percent_of_heat": 3.7}], "heat_capacity_weighted_anharmonic_linewidth_percent_of_frequency": 6.0, "cubic_forces_at_classical_thermal_displacements_percent_of_harmonic": 21, "four_phonon_percent_of_heat_carrying_phonons_scattering": 11, "tunnelling_percent_of_conductivity": 22}, "ground_state": {"method": "r²SCAN", "program": "dft", "energy_above_hull_meV_per_atom": 0, "magnetic_order": "antiferromagnetic", "kind_of_order_is_decided_in_this_method": false}, "notes_on_the_results": {"notes": ["Its phonons live so long that scattering by electrons, which is left out, may well dominate. So the conductivity may be several times too high, and fall too fast with temperature.", "The forces are those of the antiferromagnetic state that was calculated, at 0 K. Its spins then have less symmetry than the crystal, so the fit averages the force constants over their domains, and misses the harmonic forces by 4.6%. Heat that the spins carry is left out, and so is their scattering of phonons. That scattering would lower the lattice's part, above all where the spins are disordered.", "The conductivity would be 10% higher without four-phonon scattering, and unchanged in the relaxation-time approximation.", "Our own correction for the longest sound waves, which phono3py's mesh samples poorly, gives 17% of the conductivity.", "The grains' walls are taken to scatter every phonon. The conductivity in grains includes 0.54 W/(m K) of tunnelling, which was calculated again with the walls' scattering added to the modes' widths.", "Tunnelling isn't calculated again for the mean values without four-phonon scattering and with one isotope of each element, but is held at 0.54 W/(m K).", "By the fitted force constants, the lowest optical mode at Γ is 69 cm⁻¹, with 99% of its kinetic energy on Yb; and the lowest mode of the waves that double the cell, at L, is 68 cm⁻¹, moving the atoms mostly across the wavevector, with 89% of its kinetic energy on Yb. A mode can be low because its atoms are heavy, so these shares needn't show which atom is held most loosely.", "At 600 K its phonons are strongly damped. Heat then also shifts their frequencies, which is left out, and can change the value by a third or more.", "The fitted force constants give no imaginary phonon.", "Its harmonic spectrum, by frozen waves, isn't settled, since in the runs for the forces the crystal didn't keep the energy or the gap with which it relaxed. So its stability isn't known, and the same may have spoilt the numbers here.", "The remaining notes are on the crystal's structure and ground state.", "The magnetic order is undecided, since the lowest states are too close to rank with confidence.", "The magnetic order is in doubt, since the runs that ranked the orders may have filled the orbitals differently.", "In its magnetic order, a distortion shifts atoms by up to 0.02 Å, which is averaged out in the structure that is given.", "With an open 4f shell on Yb, the crystal may really have a gap: in our tests r²SCAN left none in NaYbS₂, to which HSE06 gave 2.2 eV."]}, "run_times": {"this_property": ["Drawing of randomly displaced supercells: 2 s on 4 vCPUs (AMD EPYC).", "r²SCAN single point, 36 runs (spin-polarised): from 72 s (66 atoms, 24 k-points) to 10 min (110 atoms, 50 k-points) on 16 vCPUs (AMD EPYC), summing to 1.9 h.", "phono3py and FourPhonon, phonon Boltzmann transport with three-phonon scattering and randomly sampled four-phonon processes, after a fit of force constants to given forces (22 atoms, 343 three-phonon q-points): 74 s on 16 vCPUs (AMD EPYC).", "Together these used 31 vCPU-hours."]}}